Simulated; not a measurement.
{"material": "amorphous Sb₁₉Se₄₀.₅Te₄₀.₅", "family": "chalcogenide glasses", "design": {"Ge": 0, "As": 0, "Sb": 19, "Si": 0, "Ga": 0, "chalcogens": {"Te": 50, "Se": 50}}, "nominal_atomic_percent": {"Sb": 19, "Se": 40.5, "Te": 40.5}, "method": "One small cell of this glass, which a learned potential quenched from the melt. r²SCAN-D3 in the DFT code relaxed the atoms without spin, in a cell whose volume the potential had set, and HSE06 was run on the result. A gap lies between a cell's highest filled and lowest empty levels at Γ. The gap without tail states leaves about four orbitals per hundred atoms out of each band. The formation energy is from the elements' crystals, with no correction. The quench is many orders of magnitude faster than any real melt's, and the glass has no hydrogen or pores, so a deposited film may be denser or lighter. This composition may crystallise or unmix when it is really melted. In tests r²SCAN-D3 lowered the potential's resting cells by 20 to 75 meV/atom, so the potential's structures are approximate. No glass with Sb and without Ge was compared with measurements. In such selenides this potential has given Sb four Se at 2.72 Å, where measured Ge–Ga–Sb–Se glasses have three at 2.58 Å, so this network may be its artefact.", "check_against_measurements": "None of these values has been checked against measurements.", "atoms_in_the_cell": {"Sb": 16, "Se": 33, "Te": 33}, "shows_crystalline_order": false, "formation_energy_ev_per_atom": -0.014, "r2scan_gap_ev": 0.301, "r2scan_gap_without_tail_states_ev": 0.99, "hse06_gap_ev": 0.491, "hse06_gap_without_tail_states_ev": 1.304, "relaxation": {"converged": true, "steps": 40, "energy_change_ev": -4.172, "largest_force_left_ev_per_angstrom": 0.054}, "structure_from_the_learned_potential": {"cubic_cell_side_angstrom": 13.901, "positions_angstrom": {"Sb": [[10.724, 5.577, 12.32], [2.319, 5.903, 1.526], [3.991, 7.159, 8.596], [0.736, 12.99, 13.507], [1.891, 4.279, 8.227], [11.542, 9.067, 4.914], [5.386, 12.818, 4.139], [5.402, 1.893, 1.964], [13.452, 10.226, 7.834], [9.184, 12.225, 4.588], [8.23, 5.32, 8.926], [11.963, 4.13, 8.808], [9.748, 2.924, 2.963], [12.181, 10.728, 11.536], [2.397, 5.555, 11.746], [1.588, 9.108, 13.29]], "Se": [[0.388, 6.572, 13.681], [4.844, 12.739, 8.905], [6.461, 4.473, 2.135], [5.016, 8.561, 1.888], [10.24, 5.435, 7.327], [13.688, 4.334, 6.747], [12.863, 11.244, 5.495], [13.502, 12.929, 11.154], [3.687, 7.805, 12.215], [4.412, 13.227, 1.77], [9.267, 10.097, 6.029], [12.672, 7.914, 6.976], [3.246, 5.794, 6.519], [3.259, 4.122, 13.831], [2.785, 11.544, 12.853], [7.52, 1.188, 0.52], [5.822, 7.715, 3.911], [8.687, 4.851, 0.082], [12.496, 6.188, 10.285], [9.852, 2.018, 5.444], [11.201, 10.665, 9.084], [4.413, 4.835, 10.073], [12.582, 4.008, 13.543], [6.553, 1.248, 4.205], [0.286, 9.159, 11.009], [0.78, 4.277, 2.903], [7.269, 11.355, 3.101], [11.309, 4.96, 3.429], [10.998, 11.576, 2.796], [1.363, 6.684, 9.204], [11.74, 1.44, 2.183], [13.449, 8.067, 2.986], [7.03, 9.472, 8.885]], "Te": [[6.855, 3.721, 6.908], [9.375, 7.754, 10.725], [12.182, 1.001, 5.216], [12.727, 0.425, 7.928], [6.668, 1.454, 8.396], [6.484, 1.856, 12.203], [2.563, 2.693, 3.807], [9.326, 0.518, 8.397], [11.368, 1.779, 13.525], [11.266, 7.764, 0.495], [6.61, 11.529, 7.379], [1.579, 0.455, 7.341], [13.377, 10.772, 0.813], [2.104, 12.554, 5.161], [9.544, 13.528, 11.073], [3.095, 10.148, 2.653], [3.184, 10.909, 9.625], [0.792, 2.837, 10.862], [1.108, 0.351, 3.21], [7.375, 11.862, 11.343], [2.976, 9.686, 7.146], [8.349, 10.515, 13.573], [8.98, 8.163, 1.925], [6.956, 7.883, 12.069], [9.704, 3.279, 10.728], [2.867, 1.132, 10.194], [9.413, 6.454, 4.21], [6.729, 5.095, 12.331], [10.097, 12.521, 0.521], [6.822, 7.49, 7.268], [4.827, 5.275, 3.927], [1.727, 8.298, 4.241], [4.04, 0.569, 12.681]]}}, "structure_relaxed_by_dft": {"cubic_cell_side_angstrom": 13.901, "positions_angstrom": {"Sb": [[11.306, 5.533, 12.534], [2.647, 5.889, 1.96], [4.159, 7.538, 8.064], [0.814, 13.255, 13.322], [1.79, 4.333, 7.777], [11.864, 9.492, 4.713], [5.195, 12.642, 3.845], [5.405, 1.607, 1.567], [13.514, 9.86, 7.904], [8.987, 12.095, 4.771], [8.227, 5.12, 9.452], [11.905, 4.076, 8.518], [9.925, 2.919, 3.278], [12.053, 10.76, 11.597], [2.351, 5.721, 11.897], [1.663, 9.559, 13.254]], "Se": [[0.603, 7.099, 0.483], [4.856, 12.298, 9.504], [6.65, 4.27, 1.871], [4.943, 8.329, 1.655], [10.098, 5.742, 7.699], [13.447, 4.326, 6.462], [13.382, 11.397, 5.747], [13.304, 13.023, 11.148], [3.61, 8.021, 12.269], [4.806, 12.82, 1.359], [9.745, 9.98, 6.079], [12.797, 7.803, 6.465], [3.222, 6.066, 6.167], [3.18, 4.239, 0.028], [2.9, 11.865, 12.439], [7.598, 1.397, 0.081], [5.88, 7.649, 3.748], [9.151, 4.412, 13.303], [13.109, 5.89, 10.118], [10.059, 2.217, 5.788], [11.292, 10.404, 9.114], [4.324, 4.892, 10.377], [13.057, 3.943, 13.783], [6.381, 1.064, 3.984], [0.098, 9.068, 11.239], [1.075, 4.364, 3.42], [6.955, 10.734, 3.87], [11.472, 5.001, 3.3], [10.591, 11.557, 2.795], [1.169, 6.609, 8.93], [12.017, 1.492, 2.644], [13.414, 8.091, 2.368], [7.452, 9.555, 8.613]], "Te": [[6.508, 3.902, 7.342], [9.202, 7.537, 10.698], [11.664, 0.111, 5.615], [12.073, 0.313, 8.325], [5.885, 1.455, 8.298], [6.343, 1.617, 11.645], [2.907, 2.634, 3.75], [9.087, 0.616, 8.718], [11.879, 1.705, 0.088], [10.996, 7.997, 0.108], [6.434, 11.7, 7.645], [0.953, 0.93, 7.349], [13.563, 11.233, 0.957], [2.697, 13.216, 5.85], [9.417, 12.958, 11.041], [3.101, 10.003, 2.358], [2.615, 10.866, 9.114], [0.8, 2.982, 10.439], [1.557, 0.196, 3.525], [7.042, 11.741, 11.918], [3.38, 9.868, 6.678], [8.464, 10.991, 0.228], [8.728, 7.317, 1.48], [6.852, 7.825, 12.121], [9.463, 2.93, 11.033], [2.463, 0.906, 9.712], [9.795, 6.76, 3.99], [6.274, 5.016, 12.049], [9.348, 13.399, 1.313], [6.841, 7.511, 7.155], [5.339, 5.104, 3.846], [1.541, 8.327, 3.988], [3.832, 0.989, 12.549]]}}, "run_times": ["a learned potential's quench at 0.5 K/ps in LAMMPS, 4 melts to a run, 4 runs (400 atoms): 4,528 to 5,902 s each on 4 vCPUs (AMD EPYC).", "a learned potential's quench of 6 small cells in LAMMPS (82 atoms): 258 s on 4 vCPUs (AMD EPYC).", "r²SCAN-D3 relaxation, 6 runs (78 to 82 atoms): 251 to 1,089 s each on 16 vCPUs (AMD EPYC, Intel Xeon).", "r²SCAN-D3 single point, 6 runs (78 to 82 atoms): 11 to 22 s each on 16 vCPUs (AMD EPYC, Intel Xeon).", "HSE06 single point, 6 runs (78 to 82 atoms): 34 to 69 s each on 16 vCPUs (AMD EPYC, Intel Xeon)."]}